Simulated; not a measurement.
{"formula": "Ba2Zr7O16", "space_group": "R-3", "property": "point defect", "of": {"defect": "interstitial Zr"}, "method": {"name": "HSE06 supercell at one k-point, with the atoms held where r²SCAN left them after a search in PBEsol, and corrected for its size", "program": "VASP 6.6.1, with our DFT code for the band gap and the permittivities, and pydefect 0.10.1 for the correction"}, "notes": ["Charges from +4 to 0 were calculated, in a supercell of 75 atoms whose images lie 9.8 Å apart. There, at one mean-value k-point, away from Γ, VASP relaxed 15 defect structures with PBEsol, and then, with r²SCAN, the best at each charge that the defect held. A relaxation stops, often at its first step in the second functional, once it is predicted to gain under 4 meV more in the first or 8 meV in the second, and that gain is counted. One that runs out of steps may have up to 50 meV left. The size correction (after Kumagai and Oba) uses a static permittivity of 21 to 24 by axis.", "VASP then ran HSE06 on five of the defect's structures and on the perfect cell, with the atoms held. Those are the states that were stable in r²SCAN or might become so, with any other spin that lay lowest in PBEsol but that neither of the two could hold, and the hybrid hasn't tested any other charge. The valence-band top is the perfect cell's highest level, moved by r²SCAN's step from its k-point to the true top, and the gap of 5.4 eV is HSE06's by our DFT code.", "Each charge's spin was chosen at a k-point that splits degenerate levels, and in PBEsol unless another came close there, so a higher one may be the true one. Only its likeliest places were calculated, so a lower one may have been missed. Only the nearest neighbours are listed, so longer bonds may be left out.", "The remaining notes are on the crystal's structure and ground state.", "The gap in r²SCAN is typically 20 to 30% too narrow, by our tests."], "caution": "Some of these results are doubtful; see the notes after them.", "values": {"host_band_gap_eV": 5.42, "stable_charges": [4, 3, 2, 1, 0], "further_charges_may_be_stable": true, "transition_levels": [{"charges": "+4/+3", "above_valence_band_eV": 3.76, "below_conduction_band_eV": 1.66}, {"charges": "+3/+2", "above_valence_band_eV": 4.39, "below_conduction_band_eV": 1.04}, {"charges": "+2/+1", "above_valence_band_eV": 4.52, "below_conduction_band_eV": 0.9}, {"charges": "+1/0", "above_valence_band_eV": 4.64, "below_conduction_band_eV": 0.78}]}, "structure": {"cell": {"a": 6.479, "c": 27.197}, "sites": [["Ba", "6c", 0, 0, 0.3337], ["Zr", "3a", 0, 0, 0], ["Zr", "18f", 0.0021, 0.3689, 0.8837], ["O", "6c", 0, 0, 0.2342], ["O", "6c", 0, 0, 0.4315], ["O", "18f", 0.0054, 0.2693, 0.9551], ["O", "18f", 0.0132, 0.2889, 0.1374]], "relaxed_in": "r²SCAN", "starting_structure": "a calculated one from the Materials Project"}, "ground_state": {"method": "r²SCAN", "program": "our DFT code", "energy_above_hull_meV_per_atom": 34, "magnetic_order": "none"}, "notes_on_the_results": {"notes": ["As the Fermi level rises through the gap, the defect's charge goes from +4 to +3, then +2, then +1, then 0. (+4/+3) lies 3.76 eV above the valence-band top and 1.66 eV below the conduction-band bottom. (+3/+2) lies 4.39 eV above the valence-band top and 1.04 eV below the conduction-band bottom. (+2/+1) lies 4.52 eV above the valence-band top and 0.90 eV below the conduction-band bottom. (+1/0) lies 4.64 eV above the valence-band top and 0.78 eV below the conduction-band bottom. No negative state was found to be stable in the gap.", "Counting from the valence-band top, the study from r²SCAN's energies, in the same gap, has (+4/+3) at 3.71 eV; (+3/+2) at 4.30 eV; (+2/+1) at 4.50 eV; (+1/0) at 4.58 eV.", "At a charge of +4, it has 6 O at 2.01 to 2.13 Å. At a charge of +3, with one unpaired electron and 87% of the atoms' spin on two Zr, it has 6 O at 2.05 to 2.18 Å. At a charge of +2, it has 6 O at 2.09 to 2.19 Å. At a charge of +1, with three unpaired electrons and 53% of the atoms' spin on one Zr, it has 6 O at 2.19 to 2.29 Å. At a charge of 0, with two unpaired electrons and 67% of the atoms' spin on two Zr, it has 6 O at 2.06 to 2.24 Å.", "Where Zr has a partly filled d or f shell, its levels are less sure, since its structures and spins come from semilocal functionals, and a hybrid too can misplace such a shell. No run was made at a negative charge, since the search stops where PBEsol shows no level of the defect's own for more electrons, so such a state isn't ruled out.", "In r²SCAN another spin lay about as low at a charge of +2, +1 and 0. The hybrid may not have been run with that spin, so such a charge may be more stable than it seems here.", "The charges +2 and +1 are stable by 0.06 eV at most, which is within this method's error, so they may not all be stable. HSE06 often makes so wide a gap too narrow, by a few tenths of an eV or, in the widest, by over 2 eV, so levels may lie further from one edge or both than is given, and one just inside the true gap may be missed."], "on_the_method": {"known_error": "This sort of defect wasn't checked systematically, but donors' levels deeper than 0.1 eV were 0.3 eV from measured ones on average, and anion vacancies' 0.5 eV."}}, "run_times": {"this_property": ["Our DFT code, r²SCAN single point (25 atoms, 32 k-points): 13 s on 4 vCPUs (Intel Xeon Platinum 8259CL).", "Our DFT code, HSE06 single point with band energies (25 atoms, 25 k-points, bands at 4 k-points): 82 s on 16 vCPUs (AMD EPYC).", "Our DFT code, r²SCAN single point with band energies (25 atoms, 81 k-points, bands at 4 k-points): 16 s on 4 vCPUs (AMD EPYC).", "Our DFT code, r²SCAN DFPT Γ-point phonons, permittivity and Born charges with their ground state (25 atoms, 32 k-points, further k-points of its own for the field's response): 55 s on 16 vCPUs (Intel Xeon).", "pydefect, finite-size charge corrections, 22 runs: 2 to 3 s each on 4 vCPUs, summing to 51 s.", "Its runs, timed or not, include those on the perfect crystal, and the semilocal search for the defect's structures."]}}